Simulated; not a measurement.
{"formula": "La2Fe2O5S2", "space_group": "C2/m", "property": "magnetocrystalline anisotropy and orbital moments", "method": {"name": "r²SCAN with spin–orbit coupling, in the projected form, by second variation", "program": "dft", "known_error": "On insulators with first-row d³ or high-spin d⁵ ions in our tests, it missed the measured anisotropy by up to 0.35 meV per magnetic atom. On eight of those in the DFT code, second variation missed by up to 0.13 meV, which was half of that crystal's measured value, and gave the wrong sign for one with a tiny anisotropy. r²SCAN has no unique form for spins that can tilt. On 60 random magnets with small cells, in the DFT code but with older PAW data and coarser k-meshes, the spin–orbit part in its multicollinear form, which we trust less, differed from the projected form's by a median of 21%, and had the other sign for 6. In the projected form, second variation came within 10% of self-consistent runs for 56 of the 58 of those that had both."}, "notes": ["The anisotropy is for 0 K, and includes the dipolar energy. We haven't tested the orbital moments against measurements.", "The remaining notes are on the crystal's structure and ground state.", "r²SCAN can choose the wrong magnetic order, or give one to a crystal that really has none."], "caution": "The crystal's structure or ground state is in some doubt; see the notes after the results.", "structure": {"cell": {"a": 5.545, "b": 5.571, "c": 12.201, "beta": 94.72}, "sites": [["La", "4i", 0.4374, 0, 0.6955], ["Fe", "4i", 0.0287, 0, 0.1442], ["O", "2a", 0, 0, 0], ["O", "8j", 0.2129, 0.2523, 0.8013], ["S", "4i", 0.0797, 0, 0.4257]], "relaxed_in": "r²SCAN", "starting_structure": "a calculated one from the Alexandria database"}, "values": {"anisotropy_constant_MJ_per_m3": 0.0092, "anisotropy_energy_meV_per_magnetic_atom": 0.0054, "hard_axis": "[0.17 0 1]", "direction_is_clear_of_the_known_error": false, "orbital_moments_μB": {"spins along a": {"Fe": 0.017}, "spins along b": {"Fe": 0.017}}}, "ground_state": {"method": "r²SCAN", "program": "dft", "energy_above_hull_meV_per_atom": 166, "magnetic_order": "antiferromagnetic"}, "notes_on_the_results": {"notes": ["In the calculated order, spins are opposed in all of the Fe–Fe pairs at 3.51 Å and in all at 3.93 Å. The real crystal's pattern can be another.", "Spin–orbit coupling is added to the collinear state by second variation. In r²SCAN the spin moments within atomic spheres are Fe ±3.48 μB. Without spin–orbit coupling, and on a rough k-mesh, the gap is about 2.1 eV.", "The easiest direction comes out as a. Spins along b cost 0.0054 meV per magnetic atom more, and along [0.17 0 1], the hardest, 0.3809. The barrier between the first two is K = 0.009 MJ/m³. K is less than semilocal functionals usually miss by in an insulator, so which direction is easier isn't settled.", "In meV per magnetic atom, the energy along b less that along a is made of +0.0050 from spin–orbit coupling in second variation and +0.0004 from the dipolar fields between the atoms (without a sample's shape). Half the change in each element's spin–orbit energy is La +0.0025, Fe +0.0030, O −0.0003, S −0.0004. That splits what two elements cause together equally between them, and would add up to the first part if second order were exact.", "Orbital moments are means over a site's atoms, projected on orthogonalised (Löwdin) atomic orbitals, in second variation, and positive where parallel to the atom's spin.", "The dipolar part is summed over the spin density of the run without spin–orbit coupling. It leaves out each atom's field on itself, taking an atom to be all the points that lie nearest to it. With touching spheres as the atoms, it would be +0.0006 meV per magnetic atom, in place of +0.0004.", "In its projected form, r²SCAN sees the spin density only along the direction that is being tested, so a tilt of the spins away from that direction has no exchange field.", "The finest k-mesh has 192 points, with a smearing of 0.05 eV. The directions are compared by their free energies at that smearing. The PAW data and the cutoff, of 594 eV, are the defaults of the DFT code.", "The remaining notes are on the crystal's structure and ground state.", "Without a U, the gap in r²SCAN of a compound with moments on an open d shell can be several times too narrow."]}, "run_times": {"this_property": ["r²SCAN single point (22 atoms, 24 k-points, spin-polarised): 58 s on 4 vCPUs (Intel Xeon).", "NumPy and SciPy, dipolar sum over the spin density: 38 s on 4 vCPUs (Intel Xeon).", "r²SCAN single point with force-theorem magnetic anisotropy, continued from the converged state, 2 runs (22 atoms, 24 k-points, spin-polarised): 4.8 min and 12 min (192-point k-mesh for the non-self-consistent bands) on 4 vCPUs (Intel Xeon).", "Together these used 76 vCPU-minutes."]}}